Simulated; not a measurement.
{"material": "amorphous Si₃₀Ge₁₉S₃₇Te₁₄", "nominal_atomic_percent": {"Ge": 19.0, "S": 37.0, "Si": 30.0, "Te": 14.0}, "how_its_cells_were_made": "A learned potential (a NEP) cooled 6 melts of about 100 atoms (starting temperature 1200 K) at 0.7 K/ps, under 0.3 GPa, and another, PET-MAD, annealed them. VASP, in r²SCAN+rVV10 without spin, then relaxed each glass's atoms and volume at 0 K. The melts were cooled under a load, which was chosen to bring six trial glasses near their measured densities. So fast a quench leaves more disorder than a real glass has, and the composition may really crystallise or unmix.", "cell": "Number 4 of 6. One cell's values scatter about the glass's.", "atoms_in_the_cell": {"Ge": 19, "S": 37, "Si": 30, "Te": 14}, "structure": {"method": "A learned potential's quench, last relaxed in r²SCAN+rVV10 by our DFT code.", "cubic_cell_side_angstrom": 13.924, "positions_angstrom": {"Ge": [[8.81, 3.75, 12.8], [7.49, 8.15, 2.43], [5.44, 5.92, 10.96], [6.55, 3.77, 11.55], [5.68, 1.57, 3.65], [3.69, 3.56, 6.06], [11.23, 13.29, 3.53], [3.43, 12.7, 12.59], [0.21, 4.17, 10.12], [6.0, 2.6, 9.43], [6.61, 9.32, 10.91], [5.46, 1.05, 0.71], [9.11, 6.35, 1.43], [8.51, 12.66, 6.41], [12.31, 13.62, 7.32], [11.54, 1.28, 1.85], [9.83, 2.32, 5.78], [13.78, 3.55, 7.74], [12.93, 5.56, 12.97]], "S": [[6.69, 6.65, 4.05], [11.48, 10.32, 7.12], [2.07, 10.77, 13.03], [12.34, 7.28, 0.36], [5.45, 10.47, 0.05], [3.6, 11.92, 8.39], [7.72, 3.48, 8.31], [4.04, 5.25, 2.32], [9.68, 9.66, 9.74], [13.13, 0.19, 0.47], [4.39, 9.57, 10.77], [10.16, 3.98, 4.18], [6.48, 11.52, 3.31], [5.0, 0.14, 5.41], [1.9, 0.5, 6.61], [9.92, 0.63, 13.92], [12.4, 0.32, 11.14], [8.75, 9.54, 13.89], [13.23, 1.78, 4.73], [9.55, 0.31, 9.59], [12.92, 9.66, 10.38], [0.66, 12.52, 9.48], [9.76, 11.76, 2.71], [8.92, 6.47, 6.77], [0.95, 6.51, 2.72], [8.02, 0.82, 3.43], [3.51, 7.74, 13.79], [11.24, 11.44, 12.8], [8.96, 9.16, 4.31], [11.83, 3.97, 0.28], [1.48, 3.02, 2.65], [1.06, 10.61, 6.52], [1.49, 7.71, 11.11], [1.07, 4.54, 6.02], [6.28, 0.08, 8.72], [0.85, 7.46, 7.94], [6.35, 3.45, 4.94]], "Si": [[7.66, 10.85, 4.99], [13.01, 5.54, 3.32], [1.97, 4.91, 1.74], [2.27, 13.6, 8.57], [6.72, 0.34, 6.56], [9.09, 11.35, 12.76], [11.46, 10.74, 9.24], [6.78, 8.92, 13.23], [11.44, 13.17, 9.52], [7.96, 12.85, 2.44], [3.8, 9.64, 12.86], [8.15, 12.78, 8.87], [8.22, 11.06, 10.52], [7.54, 2.53, 6.41], [1.7, 10.9, 8.55], [3.82, 3.15, 8.56], [11.47, 5.67, 1.52], [5.39, 5.01, 0.67], [3.73, 5.41, 9.26], [13.08, 11.56, 6.33], [7.75, 7.74, 5.47], [13.87, 1.37, 6.76], [0.83, 8.91, 9.49], [1.51, 6.16, 9.57], [0.2, 3.67, 4.24], [11.65, 13.52, 13.03], [8.19, 13.13, 0.05], [5.42, 6.94, 13.22], [10.49, 5.45, 5.71], [10.49, 13.91, 5.75]], "Te": [[2.71, 1.48, 10.22], [3.17, 13.7, 1.04], [8.97, 6.43, 12.72], [1.49, 4.68, 13.14], [11.97, 5.7, 10.6], [6.53, 13.88, 12.31], [6.37, 9.45, 6.69], [7.64, 4.04, 1.45], [4.49, 3.13, 13.12], [7.22, 7.2, 9.58], [11.07, 3.81, 7.66], [13.2, 11.64, 3.85], [4.57, 5.96, 6.95], [12.16, 7.15, 5.07]]}}, "density": {"method": "The volume that VASP's r²SCAN+rVV10 gave after the learned potential's quench.", "known_error": "It was about 4% under the measured density in 32 chalcogenide glasses and films.", "g_per_cm3": 3.2}, "thermal_conductivity": {"method": "Calculated by the harmonic theory of Allen and Feldman, in r²SCAN+rVV10 without spin, by our plane-wave PAW DFT code. That relaxed the cell's atoms again at its volume, to 0.003 eV/Å, and found its force constants by perturbation theory, at 300 eV and Γ. They were interpolated to 4×4×4 wavevectors, with the long-ranged forces of the Born charges. A mode's diffusivity sums its couplings to the others by the heat flux, and we gave that sum's delta function a Gaussian's standard deviation of 0.63 meV, which is four spacings of the lower half of the modes. The modes have Bose–Einstein statistics, and the structure is frozen at every temperature. Anharmonicity, the long free paths of sound waves, any electrons' heat and a film's interfaces are left out.", "known_error": "It usually reads low, and it failed its check on changes. For about 35 chalcogenide glasses and films at room temperature, it gave a median of about 0.75 of the measured value, and 0.6 to 1.15 for eight in ten. Most bulk selenides read about 0.7, as did Ge₂Sb₂Te₅, the best-measured film, while one laboratory's films and two Te-rich glasses mostly read high. It followed the changes among bulk Ge–Ga–Se glasses, but among like tellurides it did worse than assuming none. Other temperatures are unchecked, and many such glasses soften or crystallise below 600 K.", "at_300_k_w_per_m_k": 0.192, "along_x_y_and_z_at_300_k_w_per_m_k": [0.177, 0.2, 0.198], "by_temperature_w_per_m_k": {"100 K": 0.154, "150 K": 0.172, "200 K": 0.182, "250 K": 0.188, "300 K": 0.192, "400 K": 0.196, "500 K": 0.198, "600 K": 0.199}}, "dielectric_response": {"method": "Perturbation theory in r²SCAN+rVV10 by our DFT code, on one shifted k-point, with the ions' part from the harmonic modes at Γ. One soft mode can dominate that part in a cell.", "known_error": "These weren't checked against measurements, and defect levels in a quenched cell's gap can inflate them. In 99 chalcogenide cells the electronic constant was a median 6% above that of a method in VASP, and the static one 9%. In this cell, the program warned that the k-points may be too few for this response.", "electronic_dielectric_constant": 7.3, "static_dielectric_constant": 10.9, "mean_born_charges_e": {"Ge": 1.27, "S": -1.72, "Si": 1.78, "Te": -0.98}}, "run_times": ["r²SCAN+rVV10 relaxation, perturbation theory with a field and Allen–Feldman sums in our DFT code (100 atoms): 550 s on 16 vCPUs (AMD EPYC)."]}